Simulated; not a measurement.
{"formula": "Li3Pb2PaSe6", "space_group": "C2/m", "property": "refractive index and optical absorption", "method": {"name": "r²SCAN+rVV10 by independent particles, moved to HSE06's gap, without excitons, local fields, phonons or spin–orbit coupling", "program": "dft", "known_error": "In our tests on 54 crystals with direct gaps over 1.2 eV, it missed the refractive index measured below the gap by 3% on average, while Abbe numbers were about a quarter too high, and absorption near the edge was often only half the measured."}, "notes": ["If p, d or f levels of Pb and Pa form a band edge, spin–orbit coupling mixes them, which can brighten a weak or forbidden transition, though not one that parity forbids. r²SCAN+rVV10 misplaces the f levels of Pa, so the transitions from or to them are unreliable.", "The onsets share the error of HSE06's gap. In our three tests on gaps that end in an empty f level, HSE06 without spin–orbit coupling lay 0 to 1.1 eV above the measured optical gap.", "Coordinates of k are in the reciprocal axes of the conventional cell.", "The remaining notes are on the crystal's structure and ground state.", "Few compounds of Pa have been made, so a missing competing phase is likelier than usual.", "Without spin–orbit coupling, the gap in r²SCAN+rVV10 of a compound of Pb, Bi or Po can be far wider than the real one, as it is in PbTe and Bi₂Te₃.", "With spin–orbit coupling a gap in r²SCAN+rVV10 is usually too narrow, so it needn't be nearer the real one than the gap without."], "caution": "Some of these results are doubtful; see the notes after them.", "structure": {"cell": {"a": 7.272, "b": 12.708, "c": 6.823, "beta": 110.58}, "sites": [["Li", "2a", 0, 0, 0], ["Li", "4g", 0, 0.3437, 0], ["Pb", "4h", 0, 0.1691, 0.5], ["Pa", "2d", 0, 0.5, 0.5], ["Se", "4i", 0.2729, 0, 0.752], ["Se", "8j", 0.2395, 0.3471, 0.7632]], "relaxed_in": "r²SCAN+rVV10", "starting_structure": "a calculated one from the Alexandria database"}, "values": {"refractive_index_at_long_wavelengths": 2.75, "electronic_permittivity": 7.57, "refractive_index_at_589_nm": 3.03, "refractive_index_at_589_nm_by_polarisation": {"nearly perpendicular to the ab plane": 2.87, "along b": 3.1, "at 4° from a": 3.11}, "birefringence_at_long_wavelengths": 0.169, "birefringence_at_589_nm": 0.241, "abbe_number": null, "onset_of_direct_absorption_at_1_per_μm_eV": 2.54, "onset_above_band_gap_eV": 0.57, "onset_of_direct_absorption_at_10_per_μm_eV": 2.95, "direct_absorption_at_589_nm_per_μm": 0, "efficiency_of_an_ideal_solar_cell_0.5_μm_thick_by_direct_absorption_percent": 10.0}, "ground_state": {"method": "r²SCAN+rVV10", "program": "dft", "energy_above_hull_meV_per_atom": 11, "magnetic_order": "none"}, "notes_on_the_results": {"notes": ["Every transition is moved up by 0.81 eV, which makes the least direct gap 2.08 eV, as in HSE06. The band gap in HSE06 is 1.97 eV, and without phonons nothing is absorbed between the two.", "The transition across r²SCAN+rVV10's least direct gap, at the zone-boundary point k = (0, 1, 0), is forbidden or nearly so: its Kane energy 2|p|²/m is under 0.01 eV. The first transition at that point whose mean Kane energy is 1 eV or more lies 2.01 eV higher.", "Direct absorption that is under 1 per μm, but can still matter in a thick piece, begins at the least direct gap of 2.08 eV.", "The polarisations' onsets lie close together: their spread, from where one reaches 1 per μm to where all do, is 0.06 eV.", "Up to 9 eV, the mean ε₂, smoothed by 0.1 eV, has peaks of 5.5 at 3.5 eV, 16 at 5.4 eV and 5.7 at 7.7 eV.", "The mean index rises by 0.3287 from 656 to 486 nm, for an Abbe number of 6.2, which doesn't count, since the crystal absorbs at or near those wavelengths.", "Sunlight (AM1.5G) offers 15.3 mA/cm² above the band gap of 1.97 eV, of which a film 500 nm thick on a mirror, with no reflection at its front, absorbs 6.6 by direct transitions. With only the radiative loss of a perfect absorber with that gap, a film's efficiency would be 10.0%.", "Spin–orbit coupling, which is left out, narrows the least direct gap by 0.18 eV, and may move the onsets by as much."]}, "run_times": {"this_property": ["HSE06 single point with band energies (12 atoms, 60 k-points, bands at 6 k-points): 2.6 min on 16 vCPUs (AMD EPYC).", "r²SCAN+rVV10 single point with independent-particle optics (12 atoms, 4×4×4 k-mesh, 140 bands, k·p interpolation between the k-points): 1.9 min on 4 vCPUs (Intel Xeon).", "r²SCAN+rVV10 single point with independent-particle optics (12 atoms, 4×4×4 k-mesh, 1 k-point for the optics, 31 empty bands): 57 s on 4 vCPUs (Intel Xeon).", "Together these used 54 vCPU-minutes."]}}